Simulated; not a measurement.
{"formula": "Pd2Au13", "space_group": "P-1", "property": "electric field gradients and quadrupole couplings", "method": {"name": "r²SCAN", "program": "dft", "known_error": "In our tests on 74 crystals, 83 quadrupole couplings of various elements lay typically 10% from the measured ones, and within 25% four times in five, though small ones can be far off."}, "notes": ["Spin–orbit coupling is left out, which can move the gradients at and beside Au. In our tests it moved some heavy elements' by next to nothing, and Bi's in Bi₂Se₃ by over half."], "caution": "Some of these results are doubtful; see the notes after them.", "structure": {"cell": {"a": 4.995, "b": 7.101, "c": 7.674, "alpha": 72.05, "beta": 83.82, "gamma": 90.15}, "sites": [["Pd", "2i", 0.0678, 0.1339, 0.6004], ["Au", "1a", 0, 0, 0], ["Au", "2i", 0.1324, 0.2611, 0.2065], ["Au", "2i", 0.1991, 0.3981, 0.7998], ["Au", "2i", 0.2642, 0.5319, 0.4011], ["Au", "2i", 0.3329, 0.6659, 0.9987], ["Au", "2i", 0.396, 0.8032, 0.5964], ["Au", "2i", 0.4656, 0.9318, 0.2021]], "relaxed_in": "r²SCAN", "starting_structure": "a calculated one from the Alexandria database"}, "values": {"sites": null}, "ground_state": {"method": "r²SCAN", "program": "dft", "energy_above_hull_meV_per_atom": 3, "magnetic_order": "none"}, "notes_on_the_results": {"notes": ["The gradients are for atoms at rest. Vzz is the tensor's principal value of largest size, in 10²¹ V/m², and η its asymmetry. C_Q is the size of eQVzz/h, for ¹⁹⁷Au, which has spin 3/2 and Q = +547 mb (Stone, IAEA, INDC(NDS)-0833, 2021). A site's number counts its element's sites in the structure's order. None is given as a value, since a gradient at Au didn't settle.", "At Au1, Vzz = −2.75 towards a neighbouring Pd and η = 0.12, so ¹⁹⁷Au has C_Q = 36.4 MHz and its NQR line at 18.2 MHz. A coarser mesh of k-points changes it by 11%.", "The gradient at Au2 didn't settle, since its Vzz of about −1.21 changes by 0.34 on a coarser mesh of k-points.", "The gradient at Au3 didn't settle, since its Vzz of about −1.55 changes by 0.45 on a coarser mesh of k-points.", "The gradient at Au4 didn't settle, since its Vzz of about +1.22 changes by 0.56 on a coarser mesh of k-points.", "The gradient at Au5 didn't settle, since its Vzz of about −1.23 changes by 0.44 on a coarser mesh of k-points.", "At Au6, Vzz = −2.05 at 21° to its shortest bond (to Au) and η = 0.39, so ¹⁹⁷Au has C_Q = 27.1 MHz and its NQR line at 13.9 MHz. A coarser mesh of k-points changes it by 22%.", "At Au7, Vzz = −1.93 at 82° to its shortest bond (to Au) and η = 0.50, so ¹⁹⁷Au has C_Q = 25.6 MHz and its NQR line at 13.3 MHz. A coarser mesh of k-points changes it by 15%.", "By Löwdin's projections, Au1's d orbitals hold 9.77 electrons, and dxy + dx²−y² − (dxz + dyz)/2 − dz² is 0.00, with z along the axis of Vzz; Au6's d orbitals hold 9.77 electrons, and dxy + dx²−y² − (dxz + dyz)/2 − dz² is 0.00, with z along the axis of Vzz; Au7's d orbitals hold 9.77 electrons, and dxy + dx²−y² − (dxz + dyz)/2 − dz² is 0.00, with z along the axis of Vzz. These counts move charge from anions to cations, so they compare only between sites with like neighbours, and to about 0.03 electron. A positive imbalance makes Vzz more positive, but uneven p orbitals, which aren't counted, often outweigh it.", "Vzz at other sites: Pd +0.33. Vzz at Pd is unsure, since it changes much with the k-points.", "At another element's site that isn't called unsure, a coarser mesh of k-points may change the gradient by up to a quarter, or by 0.04 × 10²¹ V/m² where it is small."]}, "run_times": {"this_property": ["r²SCAN single point with electric field gradients, 2 runs (15 atoms, 800 eV cutoff): 54 s (350 k-points) and 3.7 min (792 k-points) on 16 vCPUs.", "r²SCAN single point (15 atoms, 360 k-points): 97 s on 16 vCPUs (Intel Xeon).", "Together these used 99 vCPU-minutes."]}}